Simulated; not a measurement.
{"formula": "La2Ni2Ga3", "space_group": "C2/m", "property": "relaxed structure and formation energy", "method": {"name": "r²SCAN", "program": "dft", "known_error": "On alloys and other crystals with few anions or none in our tests, it missed measured formation enthalpies by 0.05 eV per atom and volumes by 1.5% on average. Its competing phases and elements may have used any of our builds. Put on one zero, their energies agreed within 0.13 meV per atom in nine of ten, but about one magnetic run in fifty ended in another state."}, "notes": ["A learned potential took the relaxation's first steps, and DFT finished it. No distortion of lower symmetry was looked for, except any that an order of spins or orbitals brings, so the crystal may be unstable against one.", "The hull is built from a list of measured and predicted phases of these elements, in the same method. Most of those were relaxed by a learned potential and then loosely by DFT, which in a few left the potential's cell as it was.", "In our tests the cohesive energies of 22 transition metals missed by 0.4 eV per atom on average, and a compound carries its elements' errors in proportion.", "The states at the Fermi level are averaged over about 0.1 eV.", "A label such as Ga1 counts that element's sites, in the structure's order.", "The formation energy is relative to double hcp La, ferromagnetic fcc Ni and α-Ga.", "Our list of phases has no other structure of this formula, so none was compared."], "values": {"formation_energy_eV_per_atom": -0.569, "energy_above_hull_meV_per_atom": 78, "cohesive_energy_eV_per_atom": 4.24, "band_gap_eV": 0.0, "states_at_fermi_level_per_eV_per_atom": 0.66, "unenhanced_sommerfeld_coefficient_mJ_per_K2_per_mol_of_atoms": 1.56, "density_g_per_cm3": 7.43, "volume_Å3_per_atom": 19.3, "magnetic_order": "none", "dimensions_of_bonding": 3, "is_polar": false, "nearest_neighbours_Å": {"Ni–Ga": 2.44, "La–Ni": 2.99}, "neighbours": {"La": "4 Ni (1 at 2.99, 1 at 3.09 and 2 at 3.18 Å), 8 Ga at 3.20 to 3.44 Å and 3 La (1 at 3.45 and 2 at 3.56 Å)", "Ni": "5 Ga (1 at 2.44, 2 at 2.48 and 2 at 2.56 Å), 1 Ni at 2.85 Å and 4 La (1 at 2.99, 1 at 3.09 and 2 at 3.18 Å)", "Ga1": "4 Ni at 2.48 Å, 2 Ga at 2.67 Å and 6 La (4 at 3.37 and 2 at 3.44 Å) [icosahedron]", "Ga2": "3 Ni (1 at 2.44 and 2 at 2.56 Å), 3 Ga (1 at 2.67 and 2 at 2.75 Å) and 5 La (2 at 3.20, 1 at 3.32 and 2 at 3.37 Å)"}, "lowest_mixture_of_other_formulas": [{"formula": "LaNiGa2", "space_group": "Cmmm", "share_of_atoms": 0.571, "formation_energy_eV_per_atom": -0.672, "structure_is_from": "the Materials Project"}, {"formula": "LaNiGa", "space_group": "P2_1/c", "share_of_atoms": 0.429, "formation_energy_eV_per_atom": -0.615, "structure_is_from": "the Materials Project"}], "energy_above_that_mixture_meV_per_atom": 78}, "structure": {"cell": {"a": 10.868, "b": 4.066, "c": 7.102, "beta": 120.6}, "sites": [["La", "4i", 0.365, 0, 0.2289], ["Ni", "4i", 0.3685, 0, 0.797], ["Ga", "2a", 0, 0, 0], ["Ga", "4i", 0.1517, 0, 0.4366]], "relaxed_in": "r²SCAN", "before_relaxation": {"source": "a calculated one from the Alexandria database", "space_group": "C2/m", "cell": {"a": 10.751, "b": 4.129, "c": 7.108, "beta": 119.47}, "sites": [["La", "4i", 0.3625, 0, 0.2267], ["Ni", "4i", 0.3677, 0, 0.7938], ["Ga", "2a", 0, 0, 0], ["Ga", "4i", 0.1461, 0, 0.4369]]}}, "notes_on_the_results": {"notes": ["No lower state came from starting with parallel or opposed spins."]}, "run_times": {"relaxation_and_ground_state": ["The learned potential PET-OMat, first guess at the structure, which DFT may not use (7 atoms): 11 s on 4 vCPUs (AMD EPYC).", "r²SCAN single point, 8 runs (7 atoms): from 11 s (240 k-points, light settings) to 40 s (240 k-points, spin-polarised, light settings) on 4 vCPUs, summing to 2.8 min.", "r²SCAN single point, 5 runs: from 13 s to 28 s (both of those: 14 atoms, 120 k-points, spin-polarised, light settings) on 16 vCPUs (AMD EPYC), summing to 93 s.", "r²SCAN relaxation (7 atoms, 288 k-points, 6 steps): 11 s on 16 vCPUs (AMD EPYC).", "r²SCAN single point with band energies (7 atoms, 360 k-points, bands at 418 k-points): 12 s on 16 vCPUs (AMD EPYC).", "Together these used 43 vCPU-minutes."]}}